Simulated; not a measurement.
{"material": "amorphous Zr₅₃Ta₃₁Hf₁₆ oxide", "family": "amorphous high-κ oxides", "design": {"base": "Zr", "second": "Hf", "second_percent": 16, "third": "Ta", "third_percent": 31, "fourth": null, "fourth_percent": 0, "nitrogen": 0}, "nominal_atomic_percent": {"Hf": 5.07, "O": 68.3, "Ta": 9.83, "Zr": 16.8}, "method": "One cell of this glass, which learned potentials quenched from the melt and DFT then relaxed. One cell's values scatter about the glass's. Springs kept the hot anions from pairing. So fast a quench leaves more disorder than a real glass has, and the composition may really crystallise or unmix. VASP then calculated the cells in r²SCAN+rVV10 at one k-point, without spin. A cell counts as relaxed if no force is over 0.15 eV/Å. A learned potential proposes how the ions follow a strain or a field, and directions in which it slides are pinned. That can leave one cell's modulus a fifth too high. The moduli are Voigt's averages, an upper bound. Neighbours are counted within 1.32 times the cation's usual distance to its three nearest anions, and their means are over the cations. The mean bond length averages each kind of bond's median. The formation energy is from the elements' crystals and molecules, whose runs had their own cutoff and k-meshes, with no correction. The electrons' responses are plain r²SCAN's. The spectrum is of independent electrons on a finer mesh, with the empty bands raised by HSE06's shift. Tauc's line is fitted where α is 30,000 to 200,000 per cm, and no gap is given where it ends well below the cells' lowest transitions. The index is at 633 nm, from ε∞ in a finite field, with that spectrum's dispersion.", "check_against_measurements": {"summary": "Against measurements on dense films and bulk glasses of oxides and oxynitrides, this method's mean error, and its root-mean-square error in a change, were: density 1% low and 5% (45 cases); Young's modulus 18% low and 21% (29 cases); index 1% high and 3% (34 cases); dielectric constant κ 3% low and 37% (76 cases); Tauc gap 13% low and 23% (31 cases, and 1 with no value). Over amorphous materials of all sorts, they were 1% high and 2% for 50 bond lengths, and 1% high and 13% for 53 coordination numbers. No formation energy or thermal conductivity was compared.", "properties": {"density": {"bar": "met", "least_change_taken_as_resolved": "12%"}, "Young's modulus": {"bar": "missed, with an error in a change of 21% (23% among films), against a bar of 11% and 64% for predicting no change", "least_change_taken_as_resolved": "26%"}, "refractive index": {"bar": "missed, with an error in a change of 4.1% among films, against a bar of 3.5% and 19% for predicting no change", "least_change_taken_as_resolved": "7%"}, "dielectric constant κ": {"bar": "missed, with an error in a change of 37% (45% among films), against a bar of 15% and 90% for predicting no change", "least_change_taken_as_resolved": "57%"}, "Tauc gap": {"bar": "missed, with an error in a change of 23%, against a bar of 9% and 39% for predicting no change", "least_change_taken_as_resolved": "26%"}, "mean bond length": {"bar": "missed, with an error in a change of 2.7% among films, against a bar of 2% and 22% for predicting no change", "least_change_taken_as_resolved": "4%"}, "mean coordination number": {"bar": "missed, with an error in a change of 13% (15% among films), against a bar of 10% and 69% for predicting no change", "least_change_taken_as_resolved": "17%"}}}, "known_limit": "In the comparison with measurements, five of nine films with much La or Zr had a calculated κ of 1.6 to 1.8 times the measured one, though two of LaLuO₃ had a third too little. So a rise in κ that comes from adding either may not be real.", "atoms_in_the_cell": {"Hf": 5, "O": 69, "Ta": 10, "Zr": 17}, "density_g_per_cm3": 7.227, "youngs_modulus_gpa": 156.978, "mean_coordination": 6.5, "mean_bond_length_angstrom": 2.111, "formation_energy_ev_per_atom": -3.467, "static_dielectric_constant": 22.703, "refractive_index": 2.201, "tauc_gap_ev": 4.71, "bulk_modulus_gpa": 144.962, "shear_modulus_gpa": 59.483, "electronic_dielectric_constant": 4.664, "hse06_gap_between_levels_at_gamma_ev": 4.669, "failures": [], "structure_from_the_learned_potential": {"cubic_cell_side_angstrom": 10.725, "positions_angstrom": {"Hf": [[0.283, 0.003, 2.785], [8.655, 2.417, 8.223], [4.107, 4.451, 9.417], [1.301, 8.351, 5.691], [3.941, 3.512, 6.458]], "O": [[9.879, 1.588, 2.424], [7.125, 0.707, 4.833], [3.059, 4.407, 0.57], [0.518, 7.499, 7.608], [9.447, 0.689, 7.442], [6.736, 6.302, 9.989], [7.05, 2.058, 9.613], [5.315, 0.413, 10.149], [1.206, 5.811, 2.389], [7.164, 6.411, 5.453], [6.975, 1.819, 7.16], [9.141, 3.669, 6.534], [9.0, 4.055, 9.526], [4.529, 1.727, 5.518], [5.134, 4.933, 7.763], [9.911, 1.68, 9.83], [8.338, 7.735, 2.479], [1.887, 1.385, 3.209], [8.721, 5.63, 3.77], [3.708, 6.714, 1.722], [2.632, 4.213, 7.959], [3.488, 5.301, 5.612], [7.778, 8.945, 9.047], [3.845, 1.563, 1.001], [5.525, 4.028, 0.202], [0.718, 5.069, 6.5], [4.384, 2.501, 8.382], [0.027, 6.823, 4.719], [0.348, 8.675, 2.335], [3.015, 4.04, 3.064], [4.206, 10.23, 4.278], [0.023, 4.022, 4.328], [4.424, 8.805, 9.73], [6.637, 0.617, 2.135], [2.078, 8.405, 0.063], [0.775, 5.246, 9.626], [7.768, 3.054, 1.294], [10.614, 7.187, 0.402], [2.679, 9.7, 6.445], [7.753, 9.422, 6.329], [5.129, 6.314, 3.819], [0.421, 3.428, 1.212], [7.912, 3.115, 4.106], [5.441, 2.968, 2.792], [1.451, 1.223, 6.716], [4.738, 8.206, 5.684], [3.118, 6.214, 9.464], [1.296, 10.715, 0.866], [5.716, 3.997, 5.447], [10.26, 9.375, 6.116], [3.843, 9.386, 1.868], [1.701, 2.247, 9.974], [5.184, 10.331, 7.403], [9.356, 9.966, 0.966], [6.625, 5.602, 2.002], [0.174, 2.868, 8.01], [8.852, 6.692, 7.338], [1.318, 9.97, 4.395], [10.171, 1.52, 5.084], [10.627, 9.612, 9.17], [2.464, 7.363, 4.308], [9.177, 10.091, 3.76], [5.444, 7.644, 7.92], [2.862, 7.294, 7.2], [9.286, 5.185, 1.408], [6.522, 8.734, 0.763], [6.356, 8.645, 3.675], [2.639, 10.316, 8.887], [2.182, 3.111, 5.39]], "Ta": [[6.223, 2.507, 4.435], [0.354, 2.886, 6.065], [8.956, 0.039, 5.527], [5.718, 1.217, 8.445], [7.071, 6.699, 3.518], [6.305, 8.073, 9.742], [1.624, 5.938, 8.024], [0.225, 9.056, 0.29], [0.127, 3.365, 10.083], [3.811, 8.893, 7.835]], "Zr": [[7.718, 9.703, 2.073], [4.615, 4.931, 2.038], [5.868, 9.881, 5.414], [9.329, 3.398, 2.682], [7.717, 4.798, 0.269], [4.084, 8.193, 3.408], [2.309, 2.634, 1.644], [6.02, 1.924, 0.857], [0.82, 0.757, 8.623], [10.177, 6.816, 2.578], [9.288, 8.547, 7.746], [5.256, 6.298, 6.223], [2.005, 6.423, 0.547], [1.823, 5.222, 4.332], [3.404, 10.262, 0.226], [9.313, 5.573, 5.786], [2.678, 0.674, 5.016]]}}, "structure_relaxed_by_dft": {"cubic_cell_side_angstrom": 10.717, "positions_angstrom": {"Hf": [[0.271, 0.003, 2.766], [8.641, 2.425, 8.221], [4.094, 4.419, 9.421], [1.28, 8.346, 5.674], [3.928, 3.496, 6.461]], "O": [[9.865, 1.588, 2.421], [7.12, 0.708, 4.846], [3.063, 4.413, 0.586], [0.519, 7.49, 7.591], [9.438, 0.702, 7.433], [6.699, 6.287, 9.985], [7.058, 2.051, 9.609], [5.331, 0.401, 10.142], [1.22, 5.813, 2.39], [7.164, 6.386, 5.435], [6.962, 1.848, 7.143], [9.134, 3.664, 6.532], [8.989, 4.06, 9.503], [4.516, 1.73, 5.513], [5.12, 4.924, 7.769], [9.908, 1.68, 9.821], [8.34, 7.734, 2.477], [1.883, 1.376, 3.198], [8.728, 5.623, 3.735], [3.72, 6.72, 1.717], [2.624, 4.195, 7.956], [3.474, 5.304, 5.633], [7.778, 8.935, 9.048], [3.846, 1.567, 0.987], [5.52, 4.012, 0.206], [0.712, 5.051, 6.489], [4.378, 2.493, 8.377], [0.03, 6.823, 4.718], [0.363, 8.665, 2.326], [3.021, 4.035, 3.073], [4.208, 10.212, 4.277], [0.014, 4.024, 4.33], [4.415, 8.795, 9.722], [6.626, 0.621, 2.162], [2.078, 8.4, 0.059], [0.779, 5.242, 9.614], [7.76, 3.056, 1.302], [10.605, 7.179, 0.394], [2.671, 9.684, 6.424], [7.742, 9.413, 6.335], [5.123, 6.302, 3.824], [0.424, 3.425, 1.231], [7.899, 3.13, 4.107], [5.442, 2.975, 2.791], [1.449, 1.23, 6.712], [4.733, 8.188, 5.691], [3.117, 6.193, 9.457], [1.292, 10.708, 0.845], [5.691, 4.004, 5.444], [10.24, 9.371, 6.108], [3.825, 9.395, 1.871], [1.708, 2.282, 9.977], [5.182, 10.326, 7.388], [9.371, 9.974, 0.988], [6.629, 5.594, 1.994], [0.174, 2.872, 8.014], [8.839, 6.683, 7.319], [1.3, 9.955, 4.384], [10.16, 1.523, 5.072], [10.62, 9.61, 9.151], [2.469, 7.357, 4.313], [9.168, 10.089, 3.757], [5.445, 7.643, 7.915], [2.866, 7.282, 7.207], [9.294, 5.174, 1.375], [6.516, 8.726, 0.771], [6.347, 8.629, 3.668], [2.637, 10.314, 8.865], [2.18, 3.118, 5.384]], "Ta": [[6.218, 2.503, 4.441], [0.358, 2.886, 6.072], [8.95, 0.058, 5.526], [5.719, 1.21, 8.437], [7.068, 6.69, 3.508], [6.292, 8.068, 9.736], [1.631, 5.93, 8.006], [0.226, 9.048, 0.274], [0.112, 3.383, 10.088], [3.807, 8.888, 7.82]], "Zr": [[7.716, 9.698, 2.078], [4.621, 4.93, 2.052], [5.882, 9.843, 5.413], [9.331, 3.407, 2.681], [7.702, 4.787, 0.258], [4.075, 8.186, 3.402], [2.308, 2.632, 1.645], [6.013, 1.92, 0.866], [0.818, 0.773, 8.625], [10.176, 6.812, 2.562], [9.28, 8.531, 7.737], [5.251, 6.268, 6.224], [2.018, 6.417, 0.546], [1.826, 5.213, 4.337], [3.404, 10.253, 0.218], [9.285, 5.554, 5.761], [2.672, 0.65, 5.004]]}}, "run_times": ["melt and quench on the learned potential PET-MAD-S 1.6 (with VASP's single points, to correct its pressure), 6 runs (101 atoms): 5,981 to 6,814 s each on 4 vCPUs (AMD EPYC, Intel Xeon).", "r²SCAN+rVV10 relaxation in VASP, 6 runs (101 atoms): 353 to 847 s each on 16 vCPUs (AMD EPYC, Intel Xeon).", "r²SCAN response to a field in VASP, 4 runs (101 atoms): 1,663 to 3,061 s each on 16 vCPUs (AMD EPYC, Intel Xeon).", "r²SCAN+rVV10 force constants in VASP, 4 runs (101 atoms): 606 to 889 s each on 16 vCPUs (AMD EPYC, Intel Xeon).", "r²SCAN+rVV10 elastic constants in VASP, 6 runs (101 atoms): 1,001 to 1,535 s each on 16 vCPUs (AMD EPYC).", "HSE06 levels in VASP, 4 runs (101 atoms): 192 to 318 s each on 16 vCPUs (AMD EPYC, Intel Xeon).", "r²SCAN optical spectrum in VASP, 4 runs (101 atoms): 606 to 1,236 s each on 16 vCPUs (AMD EPYC, Intel Xeon)."]}